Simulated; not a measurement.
{"step": "Al(MeCp)Cl* → AlCl* + (MeCp)*", "abbreviations": {"MeCp": "methylcyclopentadienyl, C6H7"}, "face": "Al₃Sc(111)", "about": "Part of a network of reactions for the thermal atomic layer deposition of Al3Sc on itself. The slab was cut from the crystal at rev-vdW-DF2's lattice (a = 4.094 Å), and is 7.3 Å thick, with its lowest 50% of atoms held and Al and Sc outermost. In rev-vdW-DF2 it had the lowest surface energy of 9 endings of 5 low-index faces that aren't polar, each in its smallest cell, at chemical potentials midway between those of the film's equilibria with its two neighbouring solids. In rev-vdW-DF2's tests of this slab with Cl, CO and an adatom, a finer k-mesh than the energies' moved an energy of adsorption by up to 0.03 eV (2.3%), a wider cell (where the site was the same) by 0.04 eV (2.8%), and more held layers by 0.11 eV (7.6%), where the percentages are of those energies' mean size.", "method": "Plane-wave PAW DFT in our DFT code. rev-vdW-DF2 made the structures and vibrations, from starts that learned potentials proposed, and r²SCAN+rVV10, optB88-vdW and RPBE are single points on those structures. optB88-vdW is close kin to rev-vdW-DF2, so their agreement shows little, and RPBE has no dispersion, so it binds large fragments too weakly. A star marks what is adsorbed. Each fragment is alone in its cell on a clean face, where a film that grows is crowded and rough. Energies are electronic, with no zero-point energy unless they say so. The slab is Al48Sc16, with its lowest 32 atoms held, in a cell of 1.16 nm² by 25 Å, with a dipole correction. Its k-mesh is 2×2 shifted for structures and 3×3 shifted for energies, which are extrapolated from a Gaussian smearing of 0.2 eV. Each energy had a search for lower electronic states. rev-vdW-DF2's also tested for a magnet, and the other methods have spin only where it found one. Wavenumbers are with the slab held still, so by the reduced mass the stretch of a bond to one of its atoms is too low, by up to about half where that atom is much the lighter. Reactants and products are each at their lowest found, and apart, from runs that aren't among those timed here. Atoms count as bonded within 1.22 times the sum of their covalent radii plus 0.1 Å, and hollows of different stacking aren't told apart.", "search": "The learned potential PET-MAD began 32 scans, and refined the lowest, which it also tried at 24 other places. Another learned potential climbed from 32 copies of the lowest tops. DFT tried 3 of the lowest paths, and a lower one may exist. Moves between sites and conformers are taken to be faster than the step. One calculator jumped between all these structures, which is the likely cause of any warning on its trajectory's energy.", "known_errors": ["Against 15 barriers of small molecules on Ru, Rh, Ir and NiAl, derived from measurements (three are those of functionals that match molecular beams, one of them RPBE), the mean absolute error was 0.41 eV (46% of the mean size) in rev-vdW-DF2, 0.50 (55%) in r²SCAN+rVV10, 0.35 (39%) in optB88-vdW and 0.16 (18%) in RPBE. On average rev-vdW-DF2 put the 7 from the gas 0.56 eV (77%) too low, the 5 splittings on the surface 0.29 eV (31%) too low and the 3 recombinations 0.28 eV (22%) too high. In rev-vdW-DF2, 29 differences between them of over 0.2 eV (0.87 on average) were 58% off, and 86% had the right sign. So rev-vdW-DF2 missed our pass mark (0.2 eV and 25%, with differences under 50% off and 85% right in sign). RPBE met it. Trends between faces are barely tested. No measured case had a halogen, a precursor or a large ligand, or was on Mo or a silicide.", "In all 26 whole reactions that were checked against tabulated enthalpies (of metal halides, carbonyls and RuO₄), all four methods put the way from the gaseous precursor to the film too far uphill, by a mean 1.6 to 1.9 eV a molecule (47% to 57% of the mean size). Their spread doesn't show this error, and how it's shared among the steps is unknown.", "A random 162 steps were searched again on PET-MAD alone, about three times as hard and from another seed. In rev-vdW-DF2 its top was over 0.1 eV lower (about 14% of a typical barrier) in 24, and that much higher in 11. Only 10 of the lower ones were converged saddles that lead to the products, and those were at most 0.5 eV lower.", "As a test of the program alone, VASP made r²SCAN+rVV10 single points on the same structures for 1099 steps of smaller fragments without spin. Its barriers differed from our DFT code's by a mean 0.004 eV (0.6% of their mean size), and by at most 0.03."], "outcome": "The top is a saddle that was converged on DFT's forces, with a negative curvature along its mode. DFT relaxations from its two sides gave the structures before and after it. Those could stop at 0.05 eV/Å, so either may be a shelf and no true minimum. The saddle's mode hardly changes the reacting Al–C distance, so it's mainly another motion, such as a turn, a slide or an approach to the slab.", "top_above_the_reactants_eV": {"rev-vdW-DF2": 0.27, "r²SCAN+rVV10": 0.27, "optB88-vdW": 0.28, "RPBE": 0.3, "range": "0.03 eV, 11% of their mean size (0.01 eV without RPBE)"}, "reaction_energy_eV": {"rev-vdW-DF2": -0.55, "r²SCAN+rVV10": -0.61, "optB88-vdW": -0.48, "RPBE": -0.58, "range": "0.13 eV, 23% of their mean size (0.13 eV without RPBE)", "signs": "agree"}, "rates": {"about": "By transition-state theory, at kT/h over the highest in free energy of the top and the two sides, with no tunnelling, diffusion or count of equivalent paths. Where two fragments meet, a constant is per site, and is to be multiplied by both coverages. The adsorbate's atoms vibrate harmonically on a rigid slab, with imaginary modes and those under 50 cm⁻¹ raised to that, which understates the entropy of what is loosely bound.", "°C": [200, 300, 400], "forward": {"rev-vdW-DF2_zero_point_change_to_the_top_eV": 0.0, "rev-vdW-DF2_prefactor_over_the_top_at_300_°C_per_s": "1.1e+12", "log10_rate_constant_per_s": {"rev-vdW-DF2": [9.2, 9.7, 10.0], "r²SCAN+rVV10": [9.2, 9.7, 10.0], "optB88-vdW": [9.1, 9.6, 10.0], "RPBE": [8.9, 9.4, 9.8], "range": [0.3, 0.3, 0.2], "range_without_RPBE": [0.1, 0.1, 0.0]}}, "backward": {"rev-vdW-DF2_zero_point_change_to_the_top_eV": -0.03, "rev-vdW-DF2_prefactor_over_the_top_at_300_°C_per_s": "2.0e+12", "log10_rate_constant_per_s": {"rev-vdW-DF2": [3.8, 5.3, 6.4], "r²SCAN+rVV10": [3.2, 4.8, 6.0], "optB88-vdW": [4.5, 5.9, 6.9], "RPBE": [3.3, 4.9, 6.0], "range": [1.3, 1.1, 0.9], "range_without_RPBE": [1.3, 1.1, 0.9]}}}, "in_rev-vdW-DF2": {"apart": {"Al(MeCp)Cl*": "Al to 2 Al and 1 Sc; C to 1 Sc; Cl to 1 Sc", "AlCl*": "Al to 3 Al", "(MeCp)*": "C to 1 Sc (×5)"}, "along_the_path": {"before": {"eV_against_the_top_on_the_structures_mesh": -0.32, "parting_Al1–C13_Å": 2.07, "bonded": "Al to 2 Al and 1 Sc; C to 1 Sc; Cl to 1 Sc"}, "top": {"eV_against_the_top_on_the_structures_mesh": 0.0, "parting_Al1–C13_Å": 2.24, "bonded": "Al to 3 Al and 2 Sc; C to 1 Sc (×2); Cl to 1 Sc"}, "after": {"eV_against_the_top_on_the_structures_mesh": -0.38, "parting_Al1–C13_Å": 3.59, "bonded": "Al to 2 Al and 1 Sc; C to 1 Sc (×5); Cl to 1 Sc"}}, "at_the_top": {"bonds_to_the_slab_Å": {"Al1–Al(s)": [2.51, 2.64, 2.78], "Al1–Sc(s)": [3.28, 3.37], "C7–Sc(s)": [2.56], "C9–Sc(s)": [2.52], "Cl15–Sc(s)": [2.75]}, "own_bonds_Å": {"C2–C6": 1.49, "C6–C7": 1.4, "C7–C9": 1.44, "C9–C11": 1.4, "Al1–C13": 2.24, "C6–C13": 1.45, "C11–C13": 1.45, "Al1–Cl15": 2.33}, "bader_charge_e": "not given, as its basins were doubtful", "work_function_eV": {"clean": 4.43, "with_it": 4.02}, "d_band_centre_of_the_bonded_atoms_when_clean_eV": 1.95, "largest_move_of_a_slab_atom_Å": 0.75, "wavenumbers_cm-1": "56i 50 62 69 90 118 128 137 149 217 231 261 295 309 333 587 610 619 683 739 792 824 854 918 958 983 1010 1016 1067 1174 1211 1301 1356 1365 1389 1417 1431 1476 2906 2959 3007 3017 3112 3121 3132", "structure_Å": "Al1 0.00 0.00 1.69; C2 0.21 -3.41 3.48; H3 -0.13 -3.28 4.52; H4 0.51 -4.46 3.34; H5 -0.66 -3.22 2.83; C6 1.34 -2.48 3.18; C7 2.67 -2.83 2.94; H8 3.06 -3.85 2.92; C9 3.46 -1.63 2.86; H10 4.54 -1.58 2.76; C11 2.61 -0.53 3.04; H12 2.90 0.51 3.07; C13 1.26 -1.03 3.23; H14 0.57 -0.53 3.92; Cl15 -0.06 2.08 2.74; Sc(s) 2.51 -1.94 0.54; Sc(s) -0.26 2.87 0.11; Al(s) -0.34 -2.09 -0.12; Al(s) -1.87 0.47 -0.11; Al(s) 1.35 0.54 -0.36"}}, "run_times": ["a search for a fragment's poses with the learned potential PET-MAD (79 atoms): 998 s on 16 vCPUs (AMD EPYC).", "a search for a step's saddles with the learned potential PET-MAD (79 atoms): 1,586 s on 16 vCPUs (AMD EPYC).", "rev-vdW-DF2 search for a saddle and its ends in our DFT code, with the learned potential PET-MAD choosing the steps (79 atoms): 764 s on 16 vCPUs (AMD EPYC).", "rev-vdW-DF2 relaxation of a slab in our DFT code (64 atoms): 17 s on 16 vCPUs (AMD EPYC).", "rev-vdW-DF2 single point on a slab in our DFT code, with a search for lower electronic states, 3 runs (64 to 79 atoms): 14 to 258 s each on 16 vCPUs (AMD EPYC).", "r²SCAN+rVV10 single point on a slab in our DFT code, with a search for lower electronic states, 2 runs (64 to 79 atoms): 59 to 115 s each on 16 vCPUs (AMD EPYC).", "optB88-vdW single point on a slab in our DFT code, with a search for lower electronic states, 2 runs (64 to 79 atoms): 23 to 43 s each on 16 vCPUs (AMD EPYC).", "RPBE single point on a slab in our DFT code, with a search for lower electronic states, 2 runs (64 to 79 atoms): 12 to 26 s each on 16 vCPUs (AMD EPYC).", "searches for saddles and their ends with a learned potential, and not DFT (79 atoms): 43 s on one shared H100.", "rev-vdW-DF2 force constants of an adsorbate by finite differences in our DFT code, 3 runs (79 atoms): 229 to 444 s each on 16 vCPUs (AMD EPYC)."]}